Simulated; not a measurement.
{"formula": "Zr2Co3Ni", "space_group": "R-3m", "property": "magnetic ground state among collinear orders", "method": {"name": "r²SCAN", "program": "dft", "known_error": "On metals of V to Ni other than oxides and halides in our tests, it told rightly whether a magnet has a net moment or is an antiferromagnet in 82 of 96, made strong magnets' net moments 14% too large on average, and gave moments to 13 of 22 that have no magnetic order. Its competing phases and elements may have used any of our builds. Put on one zero, their energies agreed within 0.13 meV per atom in nine of ten, but about one magnetic run in fifty ended in another state."}, "notes": ["The moments are spins alone, and a site's is that within a sphere whose radius is about 0.4 of its atom's shortest bond.", "Moments that are too large can reverse the polarisation's sign, as they do in iron.", "r²SCAN puts the magnetic metals Cr, Fe and Co too low in energy beside many of their compounds, so one that has been made can seem unstable, most of all where that element is among its competing phases.", "In our tests r²SCAN made most magnetic metals' net moments too large, a few by over half. A weak moment can be several times too large, and even a large one may not be real."], "caution": "Some of these results are doubtful; see the notes after them.", "structure": {"cell": {"a": 4.823, "c": 12.519}, "sites": [["Zr", "6c", 0, 0, 0.3804], ["Co", "9d", 0.5, 0, 0.5], ["Ni", "3a", 0, 0, 0]], "relaxed_in": "r²SCAN", "starting_structure": "a calculated one from the Alexandria database"}, "values": {"magnetic_order": "ferromagnetic", "kind_of_order_is_decided_in_this_method": true, "net_moment_μB_per_formula_unit": 3.32, "magnetisation_T": 0.46, "site_moments_μB": {"Zr": -0.28, "Co": 1.55, "Ni": -0.09}, "spin_polarisation_at_fermi_level_percent": -4, "list_of_orders": [{"order": "parallel spins", "energy_meV_per_magnetic_atom": 0}, {"order": "spins opposed in none of the Co–Co pairs at 2.41 Å and half at 4.40 Å", "energy_meV_per_magnetic_atom": 5.5}, {"order": "spins opposed in none of the Co–Co pairs at 2.41 Å and all at 4.40 Å", "energy_meV_per_magnetic_atom": 17.5}, {"order": "spins opposed in 1/3 of the Co–Co pairs at 2.41 Å and 1/3 at 4.40 Å", "energy_meV_per_magnetic_atom": 73}]}, "ground_state": {"method": "r²SCAN", "program": "dft", "energy_above_hull_meV_per_atom": 36}, "notes_on_the_results": {"notes": ["By their coarse meshes of k-points, the list's energies can be several meV off.", "The polarisation is averaged over about 0.1 eV, and is negative since it favours the minority spin.", "The opposed moments on Zr are too small to count in the order's name, and over 0.5 μB they would make it ferrimagnetic.", "This is the lowest state found from ten collinear starts. The list's distances and energies, per Co, are from rougher runs with fewer k-points, on the structure relaxed from parallel spins. With the two compared states relaxed and with the full k-points, the best other state lies 5.0 meV per Co higher. The list leaves out further states, from +92 up."]}}